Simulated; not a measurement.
{"property": "adsorption energy beyond DFT", "adsorbate": "SiMe3(NMe2)", "adsorbate_name": "(dimethylamino)trimethylsilane", "adsorbate_formula": "C5H15NSi", "surface": "bare W(110)", "series": ["Adsorption of trimethylsilyl compounds, Me3SiX, on bare W(110), changing the group X", "Adsorption of SiMe3(NMe2) on the close-packed faces of bare metals, changing the metal", "Adsorption of SiMe3(NMe2) on the metals, nitrides and oxides that meet in selective deposition, changing the surface"], "definition": "The energy of the slab with one adsorbate, less those of the relaxed clean slab and the free adsorbate, so that a negative one means binding. It has no zero-point, thermal or spin–orbit term.", "slab": "The slab was cut from the bulk crystal, with 4 atomic layers. The lowest 2 are held at the bulk's places. Its cell has 64 W, and one adsorbate on one side, which is 0.88 per nm².", "structures": "A value beyond DFT is from single points on r²SCAN+rVV10's lattice and structures, and not at its own minimum. The structure with the adsorbate is the lowest found in which it stays whole, from poses that learned potentials proposed. Its N is bonded to 1 W of the surface.", "methods": {"RPA": "Exact exchange and the RPA's correlation on PBEsol's orbitals, with PAW, cutoffs of 570 eV for the orbitals and 200 eV for the response, and the DFT code's own corrections for that cutoff and for the mesh. It takes the whole slab, without spin, in a cell 26 Å high, with a shifted 2×2 mesh, and the free adsorbate in a box. The slab has Fermi–Dirac smearing of 0.1 eV.", "the functionals": "Plane-wave PAW DFT, with a dipole correction and Gaussian smearing of 0.2 eV, extrapolated to none. r²SCAN+rVV10 relaxed the slabs at a cutoff of 570 eV with a Γ-centred 3×3 mesh. rev-vdW-DF2 and vdW-DF2 each relaxed the lowest structure and its references again, with no search of its own (so a looser form may be lower in it) and with the slab scaled to its own lattice, at 510 eV (570 for vdW-DF2). The free adsorbate is in a box, at Γ with 0.01 eV of smearing, relaxed from a conformer that the learned potential OrbMol chose. The DFT code's cutoffs are the middle of a smooth edge, and its single points have its search for lower electronic states. The slab's runs have no spin."}, "known_errors": {"beyond DFT": "This sort of face and adsorbate is unchecked against measurements. Against 16 measured energies of NH₃ and small organic molecules on Cu, Ag, Au and Pt, RPA erred by 0.12 eV (18%) on average, and missed our marks for changes between like cases; r²SCAN+rVV10 erred by 0.22 eV (31%) in the same cases. In tests of convergence alone, a finer mesh or a higher response cutoff moved the RPA by 0.01 eV (1%) on average.", "the functionals": "Against 16 measured energies of NH₃ and small organic molecules on Cu, Ag, Au and Pt, r²SCAN+rVV10 failed our check. It missed them by 0.22 eV on average (31% of their mean), always binding too strongly, and changes between like cases by 0.22 eV (42%). The other methods' errors in the energies were 11% in rev-vdW-DF2, 34% in vdW-DF2 and 55% in RPBE (4 cases). None of those adsorbates had Si. Against the RPA on its own structures, on Cu, Ru, Mo and TiN, r²SCAN+rVV10 bound molecules more strongly by 0.42 eV on average (44%, in 38 cases), and atoms and radicals by 0.45 eV (12%, in 17). rev-vdW-DF2 did so by 21% and 13%. In 70 random cases, two searches that were at least as thorough as this one differed by over 0.05 eV in five (by up to 1.2 eV, or about 50%), and in a sixth only one of them found a minimum with the molecule whole. So a lower structure is missed in a few per cent or more. In 25 cases, 1.3 to 2 times the area moved the energy by 0.02 eV on average (1%), and 0.19 at most. On ten metallic faces two more held layers moved CO's and O's energies by 0.06 eV on average (2%), and by 0.13 at most."}, "adsorption_energy_eV": {"RPA": -0.94, "r²SCAN+rVV10": -1.38, "rev-vdW-DF2": -1.13, "vdW-DF2": -0.63}, "agreement": "All the methods agree on the sign.", "structure": {"about": "In Å, from the slab's nearest atom, with z along the outward normal.", "cell_ang": [[10.951, 0.0, 0.0], [-3.65, 10.325, 0.0], [0.0, 0.0, 28.0]], "adsorbate": ["Si -3.67 0.65 3.56", "C -3.61 2.49 3.27", "H -4.18 2.81 2.38", "H -4.10 2.98 4.11", "H -2.60 2.91 3.19", "C -5.38 -0.03 3.32", "H -5.99 0.31 4.16", "H -5.44 -1.12 3.30", "H -5.89 0.36 2.43", "C -3.20 0.37 5.35", "H -3.21 -0.68 5.65", "H -3.95 0.89 5.96", "H -2.23 0.80 5.62", "C -1.08 0.25 2.90", "N -2.43 -0.24 2.53", "C -2.46 -1.67 2.90", "H -0.98 1.32 2.70", "H -0.32 -0.30 2.32", "H -0.86 0.04 3.95", "H -3.44 -2.11 2.70", "H -2.21 -1.81 3.96", "H -1.69 -2.22 2.33"], "nearest_atoms_of_the_slab": ["W 0.00 0.00 0.00", "W -1.85 -2.61 0.00", "W -2.76 -0.01 0.15", "W -3.66 2.58 0.02", "W -5.50 -0.02 0.02", "W -4.60 -2.61 -0.02", "W -0.92 2.60 -0.02", "W -6.42 2.58 0.00", "W -4.58 5.16 0.00", "W -8.23 -0.01 0.00", "W 0.90 -2.59 0.01"]}, "run_times": ["the RPA on PBEsol's orbitals, in the DFT code (86 atoms): 304 s on one H200.", "the RPA on PBEsol's orbitals, in the DFT code (64 atoms): 336 s on one H100.", "the RPA on PBEsol's orbitals, for the free adsorbate, in the DFT code (22 atoms): 42 s on one H200."]}